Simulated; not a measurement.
{"formula": "Mg2Ge", "space_group": "Fm-3m", "property": "point defect", "of": {"defect": "As on Ge's site"}, "method": {"name": "r²SCAN supercell at one k-point, searched from several starting structures in PBEsol, corrected for its size, and set against HSE06's band edges", "program": "VASP 6.6.1, with our DFT code for the band edges and the permittivity, and pydefect 0.10.1 for the correction", "known_error": "Twenty donors' levels were 0.15 eV from measured ones on average, but the seven deeper than 0.1 eV were 0.4 off and the worst 1.4; formation energies were 0.5 eV off for Schottky and Frenkel pairs, nearly all in halides, and a like calculation of neutral oxygen vacancies was 0.8 eV off."}, "notes": ["Charges from +1 to −1 were calculated, in a supercell of 48 atoms whose images lie 11.0 Å apart. There, at one mean-value k-point, away from Γ, VASP relaxed seven defect structures with PBEsol, and then, with r²SCAN, the best at each charge that the defect held. A relaxation stops, often at its first step in the second functional, once it is predicted to gain under 4 meV more in the first or 8 meV in the second, and that gain is counted. One that runs out of steps may have up to 50 meV left. The size correction (after Kumagai and Oba) uses a static permittivity of 19.6.", "Aligned by the mean electrostatic potential, HSE06's valence-band top lies 0.14 eV below r²SCAN's, and its conduction-band bottom 0.05 eV below r²SCAN's, whose gap is 0.42 eV with the supercell's settings. Unless it is said below, a deep level stays put while those edges move, so its depth changes by that edge's shift.", "Only the nearest neighbours are listed, so longer bonds may be left out."], "caution": "Some of these results are doubtful; see the notes after them.", "values": {"host_band_gap_eV": 0.51, "stable_charges": [1, 0], "transition_levels": [{"charges": "+1/0", "above_valence_band_eV": 0.5, "below_conduction_band_eV": 0.01, "kind": "shallow donor"}], "formation_energy_with_fermi_level_at_valence_band_top_eV": {"+1": -0.27, "0": 0.23}, "formation_energy_with_fermi_level_in_mid_gap_eV": -0.01, "growth_for_these_energies": {"favours_the_defect": "most", "chemical_potentials_from_elements_at_0_K_eV": {"As": -1.98, "Ge": -1.05}, "in_equilibrium_with": ["elemental Mg", "solid Mg₃As₂ from the Materials Project"]}}, "structure": {"cell": {"a": 6.367}, "sites": [["Mg", "8c", 0.25, 0.25, 0.25], ["Ge", "4a", 0, 0, 0]], "relaxed_in": "r²SCAN", "starting_structure": "a measured one from the Crystallography Open Database"}, "ground_state": {"method": "r²SCAN", "program": "our DFT code", "energy_above_hull_meV_per_atom": 0, "magnetic_order": "none"}, "notes_on_the_results": {"notes": ["The level (+1/0) is shallow: no deeper state of its electron was found by a search that began in PBEsol, and a hydrogen-like model with a calculated band mass of 0.26 free-electron masses binds it by under 0.01 eV.", "At a charge of +1, it has 8 Mg at 2.80 Å, where Ge had 8 Mg at 2.76 Å.", "At a charge of −1 the extra electrons spread widely from each of the search's usual starting structures that settled in PBEsol, whose conduction band lies too low. So three distorted starting structures were relaxed again at a k-point where that band lies 0.61 eV higher. None gave a settled structure with those electrons localised in the gap. A DX centre isn't ruled out.", "With the Fermi level less than 0.27 eV above the valence-band top its energy is below zero, so it would form until it had pushed the Fermi level back.", "The remaining notes are on the crystal's structure and ground state.", "In r²SCAN, a gap as narrow as this crystal's is often half the real one, or less."]}, "run_times": {"this_property": ["Our DFT code, r²SCAN single point (3 atoms, 5×5×5 k-mesh): 3 s on 4 vCPUs (Intel Xeon).", "Our DFT code, HSE06 single point with band energies (3 atoms, 6×6×6 k-mesh, bands at 1 k-point): 9 s on 16 vCPUs (Intel Xeon).", "Our DFT code, r²SCAN single point with band energies (3 atoms, 7×7×7 k-mesh, bands at 4 k-points): 4 s on 4 vCPUs (Intel Xeon).", "Our DFT code, r²SCAN DFPT Γ-point phonons, permittivity and Born charges with their ground state (3 atoms, 6×6×6 k-mesh, 9×9×9 k-mesh for the density and further k-points of its own for the field's response): 27 s on 4 vCPUs (Intel Xeon).", "pydefect, finite-size charge corrections, 6 runs: 2 s each on 4 vCPUs, summing to 12 s.", "Its runs, timed or not, include those on the perfect crystal, and any on an element, but not those behind its hull of competing phases."]}}